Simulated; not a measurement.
{"formula": "BaCa(HPO4)2", "space_group": "P2_1/c", "property": "spin–orbit splittings at the band edges", "method": {"name": "r²SCAN with spin–orbit coupling", "program": "dft", "known_error": "In our tests on 11 semiconductors with no atom heavier than tellurium, r²SCAN's split-off energies were typically 5% under the measured ones (in Carrier and Wei, arXiv:cond-mat/0403409), while its gaps are usually too narrow, and its spin splittings have had only one test against measurement (Sakano et al., arXiv:1205.3005)."}, "notes": ["The bands, and so the gap, were made self-consistent with spin–orbit coupling, with no atom moved.", "The crystal has an inversion, which with time reversal keeps every level twofold, so no band's spins are split.", "The remaining notes are on the crystal's structure and ground state.", "The gap in r²SCAN is typically 20 to 30% too narrow, by our tests."], "structure": {"cell": {"a": 9.855, "b": 7.931, "c": 9.538, "beta": 115.64}, "sites": [["Ba", "4e", 0.2251, 0.1435, 0.0528], ["Ca", "4e", 0.2755, 0.6414, 0.2117], ["H", "4e", 0.0496, 0.6644, 0.3407], ["H", "4e", 0.4912, -0.0275, 0.3745], ["P", "4e", 0.0729, 0.5655, 0.836], ["P", "4e", 0.4988, 0.7395, 0.5751], ["O", "4e", 0.0264, 0.7345, 0.8951], ["O", "4e", 0.0766, 0.5287, 0.2561], ["O", "4e", 0.1412, 0.6095, 0.7245], ["O", "4e", 0.1779, 0.0284, 0.481], ["O", "4e", 0.3509, 0.6627, 0.557], ["O", "4e", 0.3611, 0.1377, 0.8271], ["O", "4e", 0.4859, 0.0892, 0.3283], ["O", "4e", 0.4941, 0.7159, 0.9167]], "relaxed_in": "r²SCAN", "starting_structure": "a measured one from the Crystallography Open Database"}, "values": {"r²SCAN_gap_without_the_coupling_eV": 6.21, "r²SCAN_gap_with_the_coupling_eV": 6.21, "valence_top_at": "Γ", "conduction_bottom_at": "Γ", "valence_spin_splitting_meV": 0, "valence_spin_splitting_coefficient_α_eV_Å": 0, "conduction_spin_splitting_meV": 0, "conduction_spin_splitting_coefficient_α_eV_Å": 0}, "ground_state": {"method": "r²SCAN", "program": "dft", "energy_above_hull_meV_per_atom": 0, "magnetic_order": "none"}, "notes_on_the_results": {"notes": ["Without the coupling, neither edge is a threefold level that lies clear of the other bands, so no split-off energy is given."]}, "run_times": {"this_property": ["r²SCAN+SOC single point with band energies (56 atoms, 16 k-points, with a search for the band edges over many further k-points): 2.0 min on 16 vCPUs (Intel Xeon)."]}}